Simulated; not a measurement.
{"material": "amorphous Ta₀.₇Er₀.₃O₂.₂ on 4H-SiC", "family": "amorphous insulators on GaN and silicon carbide", "design": {"channel": "4H-SiC", "host": "Ta", "guest": "Er", "share": 0.3, "nitrogen": 0}, "what": "one cell of amorphous Ta₀.₇Er₀.₃O₂.₂", "formula": "Er9Ta21O66", "method": "Quenched from the melt with the learned potential PET-MAD, which also gave the vibrations, and relaxed with its cell in r²SCAN (our DFT code). The gap with vibrations is from one snapshot, so its difference from the gap at rest is noisy. A gap is at Γ. It passes over one filled level for every 20 anions, and up to as many empty ones that are spread over fewer than ten atoms. The optical permittivity is from r²SCAN in VASP.", "check_against_measurements": {"summary": "Barriers for holes were compared with 18 photoemission values from three groups, mostly of simple oxides on GaN. A change of insulator within one group's values was 0.63 eV off, against 1.03 eV for predicting no change, but among the metal oxides alone it was hardly better than predicting no change. Barriers for electrons failed the same check (1.6 eV off, no better than no change), and oxynitrides, the interface's own dipole and the other properties are unchecked.", "properties": {"barrier for holes": {"bar": "missed, with an error in a change of 0.63 eV, where 0.5 was allowed and predicting no change gives 1.03", "least_change_taken_as_resolved": "0.65 eV"}}, "failed": {"barrier for electrons": "an error in a change of 1.63 eV, against a bar of 0.50 and 1.60 for predicting no change"}}, "known_limit": "Against 12 measured cases on GaN and SiC, ten of this method's conduction edges were within about 0.8 eV, as often high as low. MgO's was about 3 eV too low, and that of an oxide of Al and Ti 1.5 eV too high. So a change in the barrier for electrons between insulators was no better than predicting none. Where our DFT code holds a lanthanide's 4f shell in the core, it uses pslibrary's PAW files with an added f projector. That projector was set by agreement with VASP, so a repeat in VASP isn't wholly independent.", "caveats": ["The learned potential treated Er as Y. DFT has Er with its 4f shell in the core, so the edges leave out any 4f levels.", "By our own rule, a cell is partly crystallised if its cations' strongest Bragg peak is over half a perfect crystal's. Glassy ones have 0.15 to 0.4 of it, and some lie between.", "The hybrid's gaps of these glasses can miss those of real films by about 2 eV either way. Silica's is 9.9 eV against a measured 8.9 (Afanas'ev and Stesmans, 2000), and MgO's barriers on GaN are 2.3 eV for holes and 0.1 for electrons, against a measured 1.2 and 2.8 (Supardan and colleagues, 2019)."], "quench_ps": 14.7, "partly_crystallised": false, "density_g_cm3": 7.968, "optical_permittivity_zz": 3.997, "gap_ev": {"r2scan": 4.091, "hse06": 5.159, "dielectric_dependent_pbe0": 5.931, "dielectric_dependent_pbe0_with_vibrations": 5.583}, "cations": {"Er": {"anions_around": 6.556, "median_bond_angstrom": 2.285}, "Ta": {"anions_around": 6.095, "median_bond_angstrom": 1.981}}, "largest_force_left_ev_angstrom": 0.052, "structure_from_learned_potential": {"lattice_angstrom": [[11.191, 0.0, 0.0], [0.0, 11.191, 0.0], [0.0, 0.0, 11.191]], "sites_fractional": [["Er", 0.299, 0.3852, 0.998], ["O", 0.626, 0.7706, 0.6121], ["O", 0.4278, 0.2219, 0.6807], ["O", 0.0683, 0.7207, 0.2071], ["Ta", 0.0388, 0.2537, 0.4654], ["Ta", 0.7593, 0.2417, 0.0555], ["Ta", 0.7234, 0.077, 0.8003], ["Ta", 0.7532, 0.7367, 0.483], ["O", 0.0744, 0.2544, 0.6516], ["O", 0.4269, 0.9333, 0.6932], ["O", 0.7442, 0.6337, 0.0187], ["Ta", 0.3166, 0.2341, 0.3426], ["O", 0.4346, 0.6349, 0.6403], ["O", 0.4614, 0.6064, 0.9878], ["O", 0.8711, 0.0838, 0.6944], ["Ta", 0.1751, 0.1277, 0.9839], ["Ta", 0.5641, 0.658, 0.2598], ["O", 0.2216, 0.8055, 0.6085], ["Er", 0.8705, 0.6906, 0.1602], ["O", 0.0728, 0.8364, 0.4163], ["O", 0.3137, 0.7633, 0.82], ["O", 0.4448, 0.834, 0.4412], ["O", 0.5687, 0.4256, 0.6577], ["O", 0.6819, 0.1195, 0.3515], ["O", 0.6006, 0.2659, 0.1401], ["Er", 0.0826, 0.9885, 0.2936], ["O", 0.7197, 0.3869, 0.9729], ["O", 0.6239, 0.597, 0.8217], ["Ta", 0.5494, 0.2963, 0.7688], ["Er", 0.9439, 0.9305, 0.9629], ["Er", 0.0584, 0.3716, 0.1959], ["O", 0.2439, 0.9819, 0.8919], ["O", 0.2362, 0.7473, 0.0569], ["O", 0.8719, 0.2583, 0.4966], ["Er", 0.8311, 0.454, 0.4573], ["Er", 0.8096, 0.0599, 0.5007], ["O", 0.8395, 0.6462, 0.3674], ["Ta", 0.2302, 0.6944, 0.2542], ["O", 0.7548, 0.5883, 0.5828], ["O", 0.2703, 0.8685, 0.2685], ["Ta", 0.5349, 0.9203, 0.5667], ["O", 0.4098, 0.693, 0.2155], ["O", 0.2218, 0.0738, 0.6691], ["O", 0.4413, 0.139, 0.2559], ["O", 0.4746, 0.0491, 0.4724], ["O", 0.5786, 0.1354, 0.882], ["Ta", 0.2637, 0.9156, 0.7392], ["O", 0.0193, 0.0706, 0.5122], ["O", 0.0624, 0.911, 0.7191], ["O", 0.4574, 0.3138, 0.3971], ["O", 0.1244, 0.2817, 0.0363], ["O", 0.2731, 0.428, 0.6709], ["Ta", 0.4042, 0.9617, 0.3348], ["O", 0.6578, 0.0191, 0.6411], ["Ta", 0.6268, 0.531, 0.9846], ["Ta", 0.2606, 0.2678, 0.6788], ["O", 0.3324, 0.1628, 0.0355], ["O", 0.2641, 0.3277, 0.2216], ["O", 0.8709, 0.8303, 0.5625], ["O", 0.0513, 0.6397, 0.5903], ["O", 0.9963, 0.7429, 0.973], ["O", 0.9784, 0.5273, 0.0969], ["O", 0.2437, 0.6221, 0.3988], ["O", 0.2412, 0.2544, 0.8435], ["O", 0.0671, 0.1949, 0.3112], ["Ta", 0.1029, 0.6216, 0.0284], ["O", 0.773, 0.9351, 0.8656], ["Ta", 0.3793, 0.7516, 0.9719], ["Er", 0.2524, 0.6041, 0.5905], ["Ta", 0.5891, 0.5948, 0.6616], ["O", 0.6843, 0.7698, 0.2221], ["Ta", 0.7306, 0.953, 0.2376], ["O", 0.877, 0.2839, 0.1546], ["O", 0.703, 0.2467, 0.7305], ["O", 0.8242, 0.1561, 0.9269], ["Ta", 0.5941, 0.2545, 0.3094], ["O", 0.8723, 0.992, 0.3228], ["O", 0.0446, 0.099, 0.8631], ["Ta", 0.0389, 0.0875, 0.6939], ["O", 0.6942, 0.376, 0.3538], ["O", 0.8483, 0.8851, 0.1279], ["O", 0.2256, 0.2702, 0.4885], ["O", 0.6865, 0.8912, 0.4247], ["O", 0.0889, 0.0277, 0.0911], ["O", 0.537, 0.9433, 0.2296], ["Er", 0.5011, 0.0701, 0.0619], ["O", 0.49, 0.3819, 0.9041], ["O", 0.7062, 0.0705, 0.1152], ["Ta", 0.046, 0.8004, 0.5713], ["O", 0.0172, 0.4104, 0.3981], ["O", 0.597, 0.6328, 0.4189], ["O", 0.2598, 0.0684, 0.3578], ["O", 0.5966, 0.5259, 0.1651], ["O", 0.2101, 0.543, 0.1566], ["O", 0.4682, 0.8847, 0.0002], ["O", 0.1835, 0.5275, 0.9193]]}, "structure_after_r2scan": {"lattice_angstrom": [[11.149, -0.212, -0.285], [-0.212, 10.794, 0.216], [-0.285, 0.216, 11.032]], "sites_fractional": [["Er", 0.2821, 0.4068, 0.9275], ["O", 0.623, 0.7808, 0.6149], ["O", 0.45, 0.2296, 0.6826], ["O", 0.0428, 0.7352, 0.2059], ["Ta", 0.057, 0.2629, 0.4706], ["Ta", 0.7673, 0.2415, 0.031], ["Ta", 0.723, 0.0663, 0.7796], ["Ta", 0.7488, 0.7378, 0.4866], ["O", 0.0919, 0.2449, 0.6637], ["O", 0.4261, 0.9135, 0.668], ["O", 0.7194, 0.5893, 0.0463], ["Ta", 0.3507, 0.2616, 0.3621], ["O", 0.426, 0.6204, 0.6346], ["O", 0.4147, 0.5576, 0.0005], ["O", 0.8812, 0.0636, 0.6948], ["Ta", 0.195, 0.1041, 0.0026], ["Ta", 0.532, 0.6798, 0.2784], ["O", 0.2203, 0.7711, 0.6124], ["Er", 0.8478, 0.6863, 0.165], ["O", 0.0753, 0.8305, 0.4168], ["O", 0.3121, 0.7386, 0.8308], ["O", 0.4554, 0.8405, 0.3939], ["O", 0.5878, 0.4354, 0.6556], ["O", 0.6919, 0.1484, 0.3446], ["O", 0.6337, 0.333, 0.1255], ["Er", 0.0783, 0.0006, 0.3017], ["O", 0.7037, 0.372, 0.9185], ["O", 0.5895, 0.5907, 0.8459], ["Ta", 0.5842, 0.3094, 0.7767], ["Er", 0.9231, 0.9438, 0.9682], ["Er", 0.0744, 0.3761, 0.1927], ["O", 0.2954, 0.9734, 0.8937], ["O", 0.2062, 0.7645, 0.0441], ["O", 0.8945, 0.2695, 0.5103], ["Er", 0.8704, 0.4758, 0.4868], ["Er", 0.8171, 0.0703, 0.4933], ["O", 0.8405, 0.657, 0.3767], ["Ta", 0.2053, 0.7075, 0.2549], ["O", 0.7604, 0.6005, 0.6008], ["O", 0.2508, 0.8865, 0.2697], ["Ta", 0.5302, 0.9233, 0.5352], ["O", 0.3796, 0.7117, 0.1922], ["O", 0.2343, 0.0643, 0.67], ["O", 0.4584, 0.1873, 0.2515], ["O", 0.4569, 0.0607, 0.4516], ["O", 0.5871, 0.1258, 0.8656], ["Ta", 0.2771, 0.8918, 0.7415], ["O", 0.0282, 0.0676, 0.5125], ["O", 0.0826, 0.8902, 0.717], ["O", 0.5007, 0.3486, 0.4079], ["O", 0.1724, 0.2694, 0.0492], ["O", 0.2719, 0.4166, 0.724], ["Ta", 0.3913, 0.9964, 0.2918], ["O", 0.6552, 0.0297, 0.6163], ["Ta", 0.5897, 0.4903, 0.0149], ["Ta", 0.2857, 0.2457, 0.6909], ["O", 0.3304, 0.0556, 0.1074], ["O", 0.2677, 0.3633, 0.2645], ["O", 0.8776, 0.8368, 0.5625], ["O", 0.0334, 0.6092, 0.5803], ["O", 0.9537, 0.749, 0.972], ["O", 0.96, 0.5286, 0.1072], ["O", 0.2436, 0.6245, 0.3985], ["O", 0.2747, 0.2123, 0.8623], ["O", 0.0528, 0.2049, 0.3138], ["Ta", 0.0707, 0.6336, 0.0232], ["O", 0.7531, 0.9188, 0.8594], ["Ta", 0.3629, 0.7231, 0.9972], ["Er", 0.2437, 0.5753, 0.5879], ["Ta", 0.5833, 0.6082, 0.6799], ["O", 0.668, 0.7735, 0.2326], ["Ta", 0.7219, 0.9644, 0.2344], ["O", 0.8969, 0.2843, 0.1215], ["O", 0.7226, 0.2455, 0.7184], ["O", 0.8346, 0.1393, 0.9188], ["Ta", 0.6201, 0.2988, 0.3019], ["O", 0.8709, 0.0018, 0.3187], ["O", 0.0685, 0.0688, 0.8698], ["Ta", 0.0494, 0.0719, 0.695], ["O", 0.7403, 0.4064, 0.3557], ["O", 0.8209, 0.8909, 0.1236], ["O", 0.2486, 0.2832, 0.5081], ["O", 0.6842, 0.907, 0.4217], ["O", 0.0767, 0.0232, 0.0986], ["O", 0.5338, 0.9644, 0.2062], ["Er", 0.4935, 0.0256, 0.0135], ["O", 0.481, 0.3626, 0.9078], ["O", 0.6903, 0.0924, 0.105], ["Ta", 0.0452, 0.781, 0.5697], ["O", 0.0436, 0.4256, 0.4044], ["O", 0.5894, 0.6371, 0.4334], ["O", 0.2591, 0.1023, 0.3395], ["O", 0.5513, 0.5373, 0.1941], ["O", 0.1837, 0.5581, 0.1581], ["O", 0.4918, 0.8319, 0.9972], ["O", 0.1374, 0.5388, 0.9097]]}, "run_times": ["r²SCAN and HSE06 on the channel's crystal in our DFT code (8 atoms): 8 s on 16 vCPUs (Intel Xeon).", "melt, quench and vibrations of the glass with PET-MAD, 6 runs (96 atoms): 1,854 to 4,961 s each on 4 vCPUs (AMD EPYC).", "r²SCAN relaxation of the glass in our DFT code, 6 runs (96 atoms): 198 to 1,386 s each on 16 vCPUs (Intel Xeon).", "levels of the glass in our DFT code, once with HSE06 and twice with dielectric-dependent PBE0, 6 runs (96 atoms): 283 to 347 s each on 16 vCPUs (AMD EPYC, Intel Xeon).", "melt and quench of the insulator on the channel with PET-MAD, 10 runs (276 atoms): 1,160 to 1,744 s each on 16 vCPUs (AMD EPYC, Intel Xeon).", "r²SCAN relaxation of the stack in our DFT code, 10 runs (372 atoms): 290 to 573 s each on 16 vCPUs (Intel Xeon)."]}